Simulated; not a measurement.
{"series": "Wet etching by NH₃, with 3 further water molecules: Si–NHSiH₃, with NH₂ or F on the centre", "what_changes": "the number of F groups on the centre", "about": "These values are gathered from the members' own records, and the series may have further members that aren't given here. A pair of members is compared in the methods that have both. The methods disagree on it if two put it in opposite orders, each by more than any stated margin, and it's otherwise too close to tell if one is within that margin. Signs are counted likewise. A percentage is null where the mean size is within the margin. Agreement between methods doesn't show that they're right.", "quantities": [{"quantity": "the free-energy barrier at 25 °C, in kJ/mol, as the largest rise from the separate reactants, their complex or an intermediate", "methods_and_checks": ["Each cluster is a free molecule, whose name gives the bond that breaks after a dash, or as atoms 1 and 2 of its SMILES, and one step's rate isn't a film's etch rate. The functionals' values are def2-TZVPD single points by PySCF 2.15.1, in SMD water unless another continuum is named, on B3LYP-D4's structures, which a learned potential proposed, and with B3LYP-D4's vibrations. Any CCSD(T) is Psi4 1.11's DLPNO, with MP2's correction to the basis limit and ωB97M-V's solvation. The separate reactants are the cluster alone, and the etchant with its waters, each at 1 mol/L but for water, which is pure. Every method's barrier is along the path whose top is the lowest found by ωB97M-V, though it may start from a minimum beside that path, and every method's highest free energy is on that same path, which needn't be the lowest by the other methods. These calculations missed their check against measurements. ωB97M-V's barriers are 13 kJ/mol (17%) off on average for molecules in water, and order 49 of 53 clearly different pairs rightly, but its differences are about as far off as the measured ones are large. Against films' etch rates it's 27 kJ/mol (30%) off for Si, Ge and their compounds, and 44 (54%) too low for metals' oxides. It orders only 24 of 35 clear pairs of films rightly, and wrongly makes nitride faster than silica in dilute HF, and Ge slower than Si in H₂O₂."]}, {"quantity": "the path's highest free energy above the separate reactants at 25 °C, in kJ/mol", "methods_and_checks": ["Each cluster is a free molecule, whose name gives the bond that breaks after a dash, or as atoms 1 and 2 of its SMILES, and one step's rate isn't a film's etch rate. The functionals' values are def2-TZVPD single points by PySCF 2.15.1, in SMD water unless another continuum is named, on B3LYP-D4's structures, which a learned potential proposed, and with B3LYP-D4's vibrations. Any CCSD(T) is Psi4 1.11's DLPNO, with MP2's correction to the basis limit and ωB97M-V's solvation. The separate reactants are the cluster alone, and the etchant with its waters, each at 1 mol/L but for water, which is pure. Every method's barrier is along the path whose top is the lowest found by ωB97M-V, though it may start from a minimum beside that path, and every method's highest free energy is on that same path, which needn't be the lowest by the other methods. These calculations missed their check against measurements. ωB97M-V's barriers are 13 kJ/mol (17%) off on average for molecules in water, and order 49 of 53 clearly different pairs rightly, but its differences are about as far off as the measured ones are large. Against films' etch rates it's 27 kJ/mol (30%) off for Si, Ge and their compounds, and 44 (54%) too low for metals' oxides. It orders only 24 of 35 clear pairs of films rightly, and wrongly makes nitride faster than silica in dilute HF, and Ge slower than Si in H₂O₂."], "members": [{"member": "Si(NH₂)₃–NHSiH₃", "ωB97M-V": 109.7, "PBE0-D3(BJ)": 98.1, "r²SCAN-D4": 94.2, "LC-ωPBE-D3(BJ)": 102.3, "ωB97M-V in C-PCM": 127.5}, {"member": "Si(NH₂)₂F–NHSiH₃", "ωB97M-V": 72.7, "PBE0-D3(BJ)": 74.0, "r²SCAN-D4": 66.7, "LC-ωPBE-D3(BJ)": 73.5, "CCSD(T)": 81.5, "ωB97M-V in C-PCM": 84.2}, {"member": "SiF₃–NHSiH₃", "ωB97M-V": 28.2, "PBE0-D3(BJ)": 30.0, "r²SCAN-D4": 25.7, "LC-ωPBE-D3(BJ)": 30.9, "CCSD(T)": 31.1, "ωB97M-V in C-PCM": 28.8}], "agreement": {"margin": 4.0, "all methods": {"on_each_member's_sign": {"agree": 3, "disagree": 0}, "on_each_pair's_order": {"agree": 3, "disagree": 0}}, "PBE0-D3(BJ) against ωB97M-V": {"on_each_member's_sign": {"agree": 3, "disagree": 0}, "on_each_pair's_order": {"agree": 3, "disagree": 0}, "mean_difference": -2.83, "mean_absolute_difference_as_percent_of_the_mean_size": 7.0, "mean_absolute_difference_in_changes_between_members_as_percent_of_their_mean_size": 16.4}, "r²SCAN-D4 against ωB97M-V": {"on_each_member's_sign": {"agree": 3, "disagree": 0}, "on_each_pair's_order": {"agree": 3, "disagree": 0}, "mean_difference": -8.0, "mean_absolute_difference_as_percent_of_the_mean_size": 11.4, "mean_absolute_difference_in_changes_between_members_as_percent_of_their_mean_size": 16.0}, "LC-ωPBE-D3(BJ) against ωB97M-V": {"on_each_member's_sign": {"agree": 3, "disagree": 0}, "on_each_pair's_order": {"agree": 3, "disagree": 0}, "mean_difference": -1.3, "mean_absolute_difference_as_percent_of_the_mean_size": 5.2, "mean_absolute_difference_in_changes_between_members_as_percent_of_their_mean_size": 12.4}, "ωB97M-V in C-PCM against ωB97M-V": {"on_each_member's_sign": {"agree": 3, "disagree": 0}, "on_each_pair's_order": {"agree": 3, "disagree": 0}, "mean_difference": 9.97, "mean_absolute_difference_as_percent_of_the_mean_size": 14.2, "mean_absolute_difference_in_changes_between_members_as_percent_of_their_mean_size": 21.1}, "CCSD(T) against ωB97M-V": {"on_each_member's_sign": {"agree": 2, "disagree": 0}, "on_each_pair's_order": {"agree": 1, "disagree": 0}, "mean_difference": 5.85, "mean_absolute_difference_as_percent_of_the_mean_size": 11.6, "mean_absolute_difference_in_changes_between_members_as_percent_of_their_mean_size": 13.3}}}, {"quantity": "the free energy of the whole reaction with the neutral reagent, between separate molecules with no explicit water at 25 °C, in kJ/mol", "methods_and_checks": ["Each cluster is a free molecule, whose name gives the bond that breaks after a dash, or as atoms 1 and 2 of its SMILES, and one step's rate isn't a film's etch rate. The functionals' values are def2-TZVPD single points by PySCF 2.15.1, in SMD water unless another continuum is named, on B3LYP-D4's structures, which a learned potential proposed, and with B3LYP-D4's vibrations. Any CCSD(T) is Psi4 1.11's DLPNO, with MP2's correction to the basis limit and ωB97M-V's solvation. The separate reactants are the cluster alone, and the etchant with its waters, each at 1 mol/L but for water, which is pure.", "Against eight measured equilibria, ωB97M-V's net reactions are 28 kJ/mol (109%) too favourable for the four in which HF replaces a borate's OH, and 6 (47%) off on average for the rest."], "members": [{"member": "Si(NH₂)₃–NHSiH₃", "ωB97M-V": 11.3, "PBE0-D3(BJ)": 12.2, "r²SCAN-D4": 11.6, "LC-ωPBE-D3(BJ)": 12.8, "CCSD(T)": 12.3, "ωB97M-V in C-PCM": 11.4}, {"member": "Si(NH₂)₂F–NHSiH₃", "ωB97M-V": 7.8, "PBE0-D3(BJ)": 8.9, "r²SCAN-D4": 8.9, "LC-ωPBE-D3(BJ)": 8.8, "CCSD(T)": 9.7, "ωB97M-V in C-PCM": 8.5}, {"member": "SiF₃–NHSiH₃", "ωB97M-V": 0.7, "PBE0-D3(BJ)": 0.8, "r²SCAN-D4": 0.3, "LC-ωPBE-D3(BJ)": 0.6, "CCSD(T)": 2.5, "ωB97M-V in C-PCM": 1.6}], "agreement": {"margin": 4.0, "all methods": {"on_each_member's_sign": {"agree": 2, "disagree": 0, "too_close_to_tell": 1}, "on_each_pair's_order": {"agree": 2, "disagree": 0, "too_close_to_tell": 1}}, "PBE0-D3(BJ) against ωB97M-V": {"on_each_member's_sign": {"agree": 2, "disagree": 0, "too_close_to_tell": 1}, "on_each_pair's_order": {"agree": 2, "disagree": 0, "too_close_to_tell": 1}, "mean_difference": 0.7, "mean_absolute_difference_as_percent_of_the_mean_size": 10.6, "mean_absolute_difference_in_changes_between_members_as_percent_of_their_mean_size": 9.4}, "r²SCAN-D4 against ωB97M-V": {"on_each_member's_sign": {"agree": 2, "disagree": 0, "too_close_to_tell": 1}, "on_each_pair's_order": {"agree": 2, "disagree": 0, "too_close_to_tell": 1}, "mean_difference": 0.333, "mean_absolute_difference_as_percent_of_the_mean_size": 9.1, "mean_absolute_difference_in_changes_between_members_as_percent_of_their_mean_size": 14.2}, "LC-ωPBE-D3(BJ) against ωB97M-V": {"on_each_member's_sign": {"agree": 2, "disagree": 0, "too_close_to_tell": 1}, "on_each_pair's_order": {"agree": 2, "disagree": 0, "too_close_to_tell": 1}, "mean_difference": 0.8, "mean_absolute_difference_as_percent_of_the_mean_size": 13.1, "mean_absolute_difference_in_changes_between_members_as_percent_of_their_mean_size": 15.1}, "CCSD(T) against ωB97M-V": {"on_each_member's_sign": {"agree": 2, "disagree": 0, "too_close_to_tell": 1}, "on_each_pair's_order": {"agree": 2, "disagree": 0, "too_close_to_tell": 1}, "mean_difference": 1.57, "mean_absolute_difference_as_percent_of_the_mean_size": 23.7, "mean_absolute_difference_in_changes_between_members_as_percent_of_their_mean_size": 8.5}, "ωB97M-V in C-PCM against ωB97M-V": {"on_each_member's_sign": {"agree": 2, "disagree": 0, "too_close_to_tell": 1}, "on_each_pair's_order": {"agree": 2, "disagree": 0, "too_close_to_tell": 1}, "mean_difference": 0.567, "mean_absolute_difference_as_percent_of_the_mean_size": 8.6, "mean_absolute_difference_in_changes_between_members_as_percent_of_their_mean_size": 7.5}}}]}